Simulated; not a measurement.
{"formula": "Cd(BF4)I", "space_group": "C2/m", "property": "Bader charges", "method": {"name": "r²SCAN+rVV10, with Bader's analysis of the density", "program": "our DFT code", "known_error": "In our tests on over 100 crystals, our DFT code's and VASP's mean charges of an element differed by 0.01 e in the median, and by about 0.3 e at most, in perchlorates, where our DFT code's match a calculation with all the electrons."}, "notes": ["A Bader charge is not an oxidation state: in a salt it's usually smaller, and in an alloy it also counts how the atoms share the space.", "Our own script averages the atoms' charges, and gives any maximum of the density on a bond between two like atoms of a non-metal or metalloid to those atoms.", "The values leave out spin–orbit coupling.", "The remaining notes are on the crystal's structure and ground state.", "The gap of a halide in r²SCAN+rVV10 is typically 25 to 35% too narrow, by our tests."], "values": {"mean_charges_e": {"Cd": 1.18, "B": 2.52, "I": -0.3, "F": -0.85}, "mean_basin_volumes_Å3": {"Cd": 18.5, "B": 1.0, "I": 47.7, "F": 15.4}}, "structure": {"cell": {"a": 11.678, "b": 6.841, "c": 7.813, "beta": 123.88}, "sites": [["Cd", "4i", 0.1535, 0, 0.2158], ["B", "4i", 0.3893, 0, 0.6961], ["I", "4i", 0.0996, 0, 0.8238], ["F", "4i", 0.3659, 0, 0.4949], ["F", "4i", 0.4741, 0, 0.1566], ["F", "8j", 0.18, 0.3344, 0.2953]], "relaxed_in": "r²SCAN+rVV10", "starting_structure": "a calculated one from the Alexandria database"}, "ground_state": {"method": "r²SCAN+rVV10", "program": "our DFT code", "energy_above_hull_meV_per_atom": 56, "magnetic_order": "none"}, "run_times": {"this_property": ["Our DFT code, r²SCAN+rVV10 single point with Bader charges (14 atoms, 160 k-points): 14 s on 16 vCPUs (Intel Xeon)."]}}